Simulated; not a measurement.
{"material": "amorphous SiO₂/largely crystalline HfO₂ with an oxide layer of 75% V and 25% Lu", "family": "dipole layers between amorphous silica and largely crystalline hafnia", "design": {"dopant": "Lu", "codopant": "V", "share": 75}, "added_cations_1e14_per_cm2": {"Lu": 1.81, "V": 5.44}, "method": "Learned potentials made this structure. NEP89 quenched the two films, and PET-MAD relaxed them, and then, with every mass set to 25 u, melted the middle of the stack at 5000 K, held it at 3200 K for 4.5 ps, cooled it to 1400 K in 9 ps and then to 100 K, and relaxed it. r²SCAN at 500 eV (PAW, Γ point, dipole correction) then relaxed it for up to 12 steps, towards 0.12 eV/Å. Atoms tagged 0 stayed where the potentials put them, and those tagged 2 moved as one body. The undoped stacks' and crystalline oxides' values were calculated beforehand in the DFT code, with the same PAW files. A threshold shift is the vacuum step of a blank, which is the same stack with a layer of HfO₂, less this stack's.", "check_against_measurements": "This method missed its check: for six elements, differences between mean shifts were 0.32 V off, where 0.25 was allowed and predicting no change gives 0.44. That supports a large change's direction, and not its size. The other quantities are unchecked. No measured shift was compared for Lu. No measured shift was compared for V.", "limits": "There is no silicon channel, gate metal or fixed charge, and the layer was put at the interface by hand. The potentials have no explicit long-range electrostatics. PET-MAD's energies favour large dipoles more than r²SCAN's do, so it probably exaggerates differences between layers. The slab's free faces can set its gap. The melt's height is fixed by an assumed volume for each oxide, which the added thickness mostly repeats.", "note": "This is one small glass. Its step scatters from glass to glass by 0.6 to 1.2 V, depending on the layer, so only the mean of many is a prediction. A state's shares are as the DFT code divides it among the atoms, and another division would give other shares.", "zero_of_the_shifts": "The blank only adds HfO₂ to HfO₂, which should shift nothing, yet its vacuum step lies 0.26 ± 0.05 V from that of the stack with no layer, for an unknown cause. So the zero of these shifts is unsure by about that much, and those from the blank were mostly more negative than the measured ones. This layer's mean shift is negative from the blank and positive from the stack with no layer, so the calculation doesn't show which way it moves a threshold.", "threshold_shift_of_all_cells_V": {"mean": -0.112, "standard_error": 0.066, "cells": 127, "mean_from_the_stack_with_no_layer": 0.15}, "r2SCAN": {"vacuum_step_hafnia_less_silica_eV": -0.504, "slab_gap_eV": 1.291, "highest_filled_state_shares": {"O": 0.94, "Si": 0.0, "Hf": 0.04, "V": 0.0, "Lu": 0.01}, "lowest_empty_state_shares": {"O": 0.29, "Si": 0.02, "Hf": 0.0, "V": 0.69, "Lu": 0.0}, "threshold_shift_V": -0.879, "largest_force_left_eV_per_angstrom": 0.09, "dopants": {"Lu": {"effective_coordination_number": 5.74, "oxygen_bond_angstrom": 2.228, "share_of_its_oxygens_on_Si": 0.08, "share_of_its_oxygens_on_Hf": 0.85}, "V": {"effective_coordination_number": 3.77, "oxygen_bond_angstrom": 1.707, "share_of_its_oxygens_on_Si": 0.32, "share_of_its_oxygens_on_Hf": 0.45}}, "Si_O_Si_bridges": 44, "oxygens_on_one_Si": 8, "O_O_bonds": 0}, "structure_from_the_learned_potentials": {"cell_angstrom": [10.5, 10.5, 30.0], "elements": "O O O O O O O O Si O Si O O O Si O Si O O Si O Si O O Si Si Si O O O Si O O O Si O Si O O O Si O O O O O O O O Si Si Si Si O Si O O O O Si O O Si O Si O Si O O O Si Si Hf O O Hf Hf O O O O Hf O O O O O Hf O Hf O O O O Hf O O Hf O Hf O Hf O O O O O O Hf O O O O Hf Hf Hf O Hf O O Hf O O O Hf O Hf O O O Hf Hf O O Hf O Hf O O O Hf O Hf O V O O O O O O V V O V O O V O O O Lu O O Lu V O O O O", "tags": "00101010110110110010100000011110010101010110100010100010111100111010101121212222121221211112112121121212221122221211212211212212212211211112121111111111111111111111111111", "positions_angstrom": [[5.346, 7.885, 5.654], [6.791, 5.822, 6.055], [8.289, 9.418, 9.973], [0.037, 2.566, 6.87], [6.029, 6.061, 12.455], [3.437, 4.273, 8.289], [8.282, 4.923, 12.296], [1.665, 0.792, 5.902], [1.904, 8.539, 13.556], [7.285, 1.237, 10.669], [1.586, 2.216, 6.664], [7.188, 5.146, 9.958], [1.475, 9.936, 10.275], [2.336, 8.826, 7.4], [8.23, 0.492, 9.576], [1.77, 3.457, 10.1], [7.77, 0.373, 6.503], [4.191, 5.452, 6.03], [4.759, 6.342, 14.98], [1.474, 7.513, 7.877], [5.085, 1.295, 12.171], [8.383, 5.905, 6.324], [7.542, 0.557, 8.098], [5.347, 9.317, 7.85], [9.937, 8.491, 6.114], [5.214, 8.133, 8.965], [2.143, 9.734, 6.039], [9.205, 2.616, 12.35], [0.075, 4.131, 17.06], [3.918, 8.582, 9.866], [0.36, 0.406, 10.953], [5.153, 6.782, 8.05], [8.458, 3.424, 8.189], [5.848, 3.676, 11.572], [2.932, 2.97, 9.104], [3.214, 3.21, 12.273], [5.375, 6.476, 6.452], [2.744, 7.707, 14.593], [8.534, 5.994, 7.949], [2.439, 8.359, 12.033], [9.028, 3.075, 6.691], [7.406, 1.238, 13.421], [9.663, 4.484, 10.181], [8.937, 9.77, 6.204], [0.638, 4.215, 12.291], [9.098, 7.178, 5.577], [3.725, 9.862, 5.598], [1.899, 6.135, 7.097], [9.799, 0.941, 9.824], [8.52, 4.809, 9.06], [7.343, 8.645, 11.019], [2.922, 4.879, 6.858], [5.168, 9.394, 6.222], [10.449, 7.977, 7.568], [8.672, 2.176, 13.847], [0.84, 8.941, 5.335], [6.34, 7.832, 10.08], [1.14, 1.582, 11.751], [9.972, 10.057, 12.116], [1.696, 3.127, 11.685], [6.382, 10.398, 5.789], [2.355, 1.893, 8.05], [2.396, 8.583, 10.417], [4.157, 2.383, 9.975], [6.613, 0.777, 12.098], [8.192, 1.866, 5.994], [4.579, 2.689, 11.522], [2.261, 3.598, 6.066], [1.672, 7.427, 9.499], [8.988, 4.465, 5.84], [9.578, 4.095, 11.776], [6.816, 4.982, 11.534], [3.91, 2.422, 24.24], [1.605, 2.513, 14.674], [2.621, 4.175, 24.61], [5.385, 7.866, 18.817], [1.244, 4.174, 23.14], [0.122, 9.424, 22.844], [7.902, 5.917, 22.649], [7.896, 9.419, 22.649], [9.238, 0.417, 20.391], [3.906, 9.422, 24.241], [6.691, 4.17, 20.923], [5.375, 5.923, 22.842], [5.06, 7.672, 24.661], [3.84, 2.936, 16.459], [2.648, 9.422, 22.657], [5.635, 3.981, 19.181], [9.193, 7.74, 19.994], [0.029, 4.192, 19.265], [6.071, 1.532, 16.056], [7.866, 7.671, 24.602], [1.523, 0.786, 20.724], [6.395, 4.037, 17.19], [1.243, 7.675, 23.142], [6.981, 8.102, 16.985], [2.615, 0.672, 24.612], [0.1, 7.593, 18.449], [1.567, 7.725, 21.116], [3.912, 5.922, 24.238], [3.983, 0.671, 20.935], [6.495, 4.174, 23.135], [6.768, 0.638, 21.088], [10.307, 7.675, 24.665], [5.062, 4.173, 24.662], [2.618, 7.675, 24.613], [1.686, 2.747, 18.703], [1.46, 4.114, 20.977], [9.155, 9.422, 24.233], [2.652, 5.926, 22.656], [0.124, 2.424, 22.844], [5.371, 9.424, 22.845], [4.155, 7.232, 17.352], [9.157, 2.423, 24.234], [5.405, 0.658, 19.536], [2.72, 9.397, 20.436], [5.058, 0.673, 24.664], [2.852, 2.464, 20.452], [7.865, 0.675, 24.598], [10.305, 0.673, 24.662], [1.839, 3.296, 16.674], [6.667, 9.494, 19.106], [7.868, 4.175, 24.611], [6.789, 7.649, 21.027], [6.488, 0.674, 23.132], [7.899, 2.431, 22.65], [8.023, 9.324, 20.567], [0.127, 5.925, 22.849], [10.309, 4.172, 24.664], [3.944, 7.493, 20.218], [1.242, 0.674, 23.14], [9.156, 5.921, 24.236], [9.201, 4.193, 20.826], [2.504, 5.225, 16.296], [6.491, 7.674, 23.132], [3.909, 4.467, 20.192], [2.607, 6.002, 20.578], [1.016, 1.066, 16.635], [4.14, 9.63, 18.919], [2.65, 2.42, 22.658], [7.93, 5.914, 20.417], [5.372, 2.424, 22.844], [8.243, 2.3, 20.527], [1.2, 5.994, 19.095], [9.405, 8.714, 13.095], [4.334, 2.325, 19.042], [6.804, 2.261, 19.157], [6.292, 5.996, 19.094], [8.986, 5.474, 18.682], [0.344, 7.879, 13.448], [1.19, 9.21, 19.037], [5.494, 3.018, 16.013], [2.902, 6.872, 16.222], [1.692, 10.081, 14.09], [0.951, 1.003, 14.94], [8.383, 7.808, 12.008], [9.814, 1.083, 14.432], [5.983, 5.605, 14.246], [7.41, 5.976, 15.059], [9.544, 2.458, 18.966], [9.362, 9.342, 17.549], [0.28, 0.705, 18.894], [6.592, 9.646, 12.044], [5.692, 3.865, 14.437], [8.514, 4.765, 16.522], [8.49, 8.385, 16.424], [8.529, 3.284, 14.959], [9.429, 6.976, 16.657], [1.565, 7.597, 16.908], [8.652, 8.966, 14.601]]}, "structure_after_r2SCAN": {"cell_angstrom": [10.5, 10.5, 30.0], "elements": "O O O O O O O O Si O Si O O O Si O Si O O Si O Si O O Si Si Si O O O Si O O O Si O Si O O O Si O O O O O O O O Si Si Si Si O Si O O O O Si O O Si O Si O Si O O O Si Si Hf O O Hf Hf O O O O Hf O O O O O Hf O Hf O O O O Hf O O Hf O Hf O Hf O O O O O O Hf O O O O Hf Hf Hf O Hf O O Hf O O O Hf O Hf O O O Hf Hf O O Hf O Hf O O O Hf O Hf O V O O O O O O V V O V O O V O O O Lu O O Lu V O O O O", "tags": "00101010110110110010100000011110010101010110100010100010111100111010101121212222121221211112112121121212221122221211212211212212212211211112121111111111111111111111111111", "positions_angstrom": [[5.346, 7.885, 5.654], [6.791, 5.822, 6.055], [8.307, 9.365, 9.91], [0.037, 2.566, 6.87], [6.04, 6.017, 12.37], [3.437, 4.273, 8.289], [8.268, 4.803, 12.252], [1.665, 0.792, 5.902], [1.964, 8.378, 13.474], [7.286, 1.168, 10.628], [1.586, 2.216, 6.664], [7.181, 5.124, 9.922], [1.527, 9.924, 10.186], [2.336, 8.826, 7.4], [8.254, 0.445, 9.552], [1.775, 3.445, 10.108], [7.77, 0.373, 6.503], [4.191, 5.452, 6.03], [4.884, 6.268, 14.943], [1.474, 7.513, 7.877], [5.096, 1.224, 12.13], [8.383, 5.905, 6.324], [7.542, 0.557, 8.098], [5.347, 9.317, 7.85], [9.937, 8.491, 6.114], [5.214, 8.133, 8.965], [2.143, 9.734, 6.039], [9.232, 2.503, 12.193], [0.18, 4.038, 16.744], [3.93, 8.581, 9.842], [0.402, 0.356, 10.887], [5.153, 6.782, 8.05], [8.458, 3.424, 8.189], [5.849, 3.607, 11.474], [2.932, 2.97, 9.104], [3.238, 3.157, 12.248], [5.375, 6.476, 6.452], [2.874, 7.513, 14.41], [8.534, 5.994, 7.949], [2.458, 8.277, 11.946], [9.028, 3.075, 6.691], [7.447, 1.136, 13.331], [9.686, 4.504, 10.155], [8.937, 9.77, 6.204], [0.628, 4.145, 12.287], [9.098, 7.178, 5.577], [3.725, 9.862, 5.598], [1.899, 6.135, 7.097], [9.824, 0.891, 9.777], [8.52, 4.809, 9.06], [7.381, 8.575, 10.962], [2.922, 4.879, 6.858], [5.168, 9.394, 6.222], [10.449, 7.977, 7.568], [8.734, 2.049, 13.702], [0.84, 8.941, 5.335], [6.355, 7.786, 10.039], [1.179, 1.518, 11.707], [10.057, 9.932, 12.015], [1.711, 3.076, 11.687], [6.382, 10.398, 5.789], [2.355, 1.893, 8.05], [2.41, 8.558, 10.366], [4.144, 2.328, 9.946], [6.616, 0.683, 12.043], [8.192, 1.866, 5.994], [4.587, 2.62, 11.487], [2.261, 3.598, 6.066], [1.678, 7.391, 9.481], [8.988, 4.465, 5.84], [9.587, 4.021, 11.725], [6.814, 4.905, 11.485], [3.963, 2.319, 23.904], [1.65, 2.378, 14.439], [2.674, 4.072, 24.274], [5.528, 7.763, 18.686], [1.297, 4.071, 22.804], [0.175, 9.321, 22.507], [7.955, 5.814, 22.313], [7.949, 9.316, 22.313], [9.308, 0.325, 20.096], [3.959, 9.319, 23.904], [6.768, 4.034, 20.604], [5.428, 5.82, 22.506], [5.114, 7.569, 24.325], [3.9, 2.683, 16.067], [2.701, 9.319, 22.321], [5.696, 3.88, 18.873], [9.25, 7.592, 19.682], [0.095, 4.069, 18.984], [6.204, 1.416, 15.786], [7.919, 7.568, 24.265], [1.586, 0.703, 20.435], [6.388, 3.948, 16.884], [1.296, 7.572, 22.806], [7.076, 7.972, 16.789], [2.668, 0.569, 24.275], [0.285, 7.557, 18.239], [1.578, 7.627, 20.739], [3.965, 5.819, 23.902], [4.058, 0.582, 20.613], [6.548, 4.07, 22.799], [6.834, 0.546, 20.755], [10.36, 7.572, 24.329], [5.115, 4.069, 24.326], [2.671, 7.572, 24.277], [1.749, 2.638, 18.413], [1.536, 4.011, 20.658], [9.208, 9.319, 23.896], [2.705, 5.823, 22.32], [0.177, 2.321, 22.508], [5.424, 9.321, 22.509], [4.226, 7.06, 17.266], [9.21, 2.32, 23.897], [5.48, 0.567, 19.208], [2.829, 9.304, 20.138], [5.111, 0.57, 24.328], [2.927, 2.364, 20.149], [7.918, 0.572, 24.262], [10.358, 0.57, 24.326], [1.928, 3.186, 16.418], [6.776, 9.431, 18.792], [7.921, 4.072, 24.274], [6.807, 7.571, 20.651], [6.541, 0.571, 22.796], [7.952, 2.328, 22.313], [8.12, 9.231, 20.243], [0.18, 5.822, 22.513], [10.362, 4.068, 24.328], [4.013, 7.418, 20.028], [1.294, 0.571, 22.804], [9.209, 5.818, 23.899], [9.294, 4.082, 20.564], [2.69, 5.057, 16.153], [6.544, 7.571, 22.796], [3.971, 4.377, 19.865], [2.673, 5.901, 20.264], [1.087, 0.929, 16.422], [4.25, 9.502, 18.643], [2.703, 2.317, 22.322], [8.003, 5.785, 20.108], [5.425, 2.321, 22.508], [8.292, 2.209, 20.209], [1.239, 5.863, 18.797], [9.498, 8.58, 12.972], [4.391, 2.227, 18.718], [6.873, 2.166, 18.818], [6.363, 5.865, 18.808], [8.964, 5.23, 18.397], [0.404, 7.709, 13.364], [1.345, 9.182, 18.705], [5.561, 2.874, 15.725], [3.069, 6.716, 16.066], [1.744, 9.913, 13.992], [1.007, 0.868, 14.747], [8.44, 7.704, 11.887], [9.86, 0.95, 14.275], [6.084, 5.553, 14.144], [7.553, 5.956, 14.864], [9.594, 2.36, 18.654], [9.424, 9.308, 17.363], [0.349, 0.624, 18.612], [6.62, 9.557, 11.991], [5.812, 3.806, 14.189], [8.612, 4.687, 16.306], [8.583, 8.298, 16.265], [8.609, 3.183, 14.777], [9.551, 6.911, 16.517], [1.686, 7.456, 16.673], [8.725, 8.89, 14.435]]}, "run_times": ["melt and quench of 2 cells with the learned potential PET-MAD, 64 runs (170 atoms): 2,165 to 5,495 s each on 4 vCPUs (AMD EPYC, Intel Xeon).", "r²SCAN relaxation, 128 runs (170 atoms): 115 to 897 s each on 16 vCPUs (AMD EPYC, Intel Xeon).", "HSE06 single point, 4 runs (170 atoms): 672 to 1,406 s each on 16 vCPUs (AMD EPYC, Intel Xeon)."]}